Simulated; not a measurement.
{"formula": "Sr3BiAs", "space_group": "Pmmn", "property": "electric field gradients and quadrupole couplings", "method": {"name": "r²SCAN+rVV10", "program": "dft", "known_error": "In our tests on 74 crystals, 83 quadrupole couplings of various elements lay typically 10% from the measured ones, and within 25% four times in five, though small ones can be far off."}, "notes": ["The gradients are for atoms at rest. Vzz is the tensor's principal value of largest size. A coupling is the size of eQVzz/h, for the isotope's tabulated quadrupole moment Q (Stone, IAEA, INDC(NDS)-0833, 2021, and for Bi arXiv:2503.19488). A site's number counts its element's sites in the structure's order. The gradients are calculated with harder PAW data than usual, which can change the gradients at elements other than Bi by about a tenth.", "Spin–orbit coupling is left out, which can move the gradients at and beside Bi. In our tests it moved some heavy elements' by next to nothing, and Bi's in Bi₂Se₃ by over half.", "The remaining notes are on the crystal's structure and ground state.", "Without spin–orbit coupling, the gap in r²SCAN+rVV10 of a compound of Pb, Bi or Po can be far wider than the real one, as it is in PbTe and Bi₂Te₃.", "With spin–orbit coupling a gap in r²SCAN+rVV10 is usually too narrow, so it needn't be nearer the real one than the gap without."], "caution": "Some of these results are doubtful; see the notes after them.", "structure": {"origin_choice": 2, "cell": {"a": 4.816, "b": 7.645, "c": 9.748}, "sites": [["Sr", "2a", 0.25, 0.25, 0.0714], ["Sr", "4e", 0.25, 0.012, 0.6596], ["Bi", "2b", 0.25, 0.75, 0.1524], ["As", "2a", 0.25, 0.25, 0.3938]], "relaxed_in": "r²SCAN+rVV10", "starting_structure": "a guess, made by putting other elements into another crystal's structure, and relaxing or resizing it with learned potentials"}, "values": {"sites": {"Sr1": {"Vzz_1e21_V_per_m2": -6.1, "asymmetry": 0.61, "isotope": "87Sr", "quadrupole_coupling_size_MHz": 45.0, "highest_NQR_line_MHz": 7.27}, "Sr2": {"Vzz_1e21_V_per_m2": 4.36, "asymmetry": 0.67, "isotope": "87Sr", "quadrupole_coupling_size_MHz": 32.1, "highest_NQR_line_MHz": 5.16}, "Bi": {"Vzz_1e21_V_per_m2": -23.8, "asymmetry": 0.25, "Vzz_axis": "along a", "isotope": "209Bi", "quadrupole_coupling_size_MHz": 243, "highest_NQR_line_MHz": 40.3}, "As": {"Vzz_1e21_V_per_m2": -2.23, "asymmetry": 0.96, "isotope": "75As", "quadrupole_coupling_size_MHz": 16.8, "highest_NQR_line_MHz": 9.6}}}, "ground_state": {"method": "r²SCAN+rVV10", "program": "dft", "energy_above_hull_meV_per_atom": 0, "magnetic_order": "none"}, "notes_on_the_results": {"notes": ["By Löwdin's projections, Bi's p orbital along the axis of Vzz holds 1.37 electrons, and the two across it 1.31 each on average. These counts move charge from anions to cations, so they compare only between sites with like neighbours, and to about 0.03 electron. In our tests an imbalance of under 0.2 electron followed the gradient poorly.", "Where the asymmetry is near 1, Vzz's sign and axis say little.", "The remaining notes are on the crystal's structure and ground state.", "Learned potentials relaxed some other structures of this formula and put them higher, and DFT didn't calculate them, so one may still be lower."]}, "run_times": {"this_property": ["r²SCAN+rVV10 single point with electric field gradients (10 atoms, 108 k-points, 800 eV cutoff): 44 s on 4 vCPUs (AMD EPYC).", "r²SCAN+rVV10 single point (10 atoms, 108 k-points): 25 s on 4 vCPUs (AMD EPYC).", "Together these used 4.6 vCPU-minutes."]}}